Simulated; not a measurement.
{"formula": "In6Ga7", "space_group": "R-3m", "property": "optical response and colour of a metal", "method": {"name": "r²SCAN", "program": "dft", "known_error": "In our tests on 21 metals, its reflectance near 633 nm missed the measured one by 4 percentage points in the median, but by 19 to 28 in copper, TiN and AuAl₂, and in an earlier test by 38 in VN."}, "notes": ["The spectrum is that of independent particles, without local fields or spin–orbit coupling. The free electrons' damping isn't calculated, but taken as 0.1 eV. The transitions between bands are smeared by 0.1 eV, and their lifetimes, which would smooth peaks and dips, are left out.", "A reflectance is a flat surface's at normal incidence, and the colour is that of its mirror reflection in daylight. They and ε are means over polarisations. The film is free-standing and has that mean ε, and the sunlight is AM1.5G. The sphere is far smaller than the wavelength, and a value for a range is a mean over photon energy.", "The lowest plasmon is taken as the first energy at which ε₁ rises through zero with an ε₂ under 2, or under 5 if that zero is sharp. The strongest peak of energy loss can lie far higher. Over 8 eV ε₁ often grazes zero, so the plasmon can be many eV wide, and another zero could have counted. Its energy hasn't been tested against measurement."], "values": {"unscreened_plasma_energy_of_free_electrons_eV": 8.59, "least_unscreened_plasma_energy_over_polarisations_eV": 7.96, "polarisation_of_plasmon_and_onset": "across c", "lowest_plasmon_eV": 12.16, "interband_onset_eV": null, "reflectance_percent": {"450 nm": 92, "550 nm": 92, "633 nm": 92, "650 nm": 92}, "permittivity_at_633_nm": {"ε1": -50, "ε2": 16}, "interband_ε2": {"0.5 eV": 239, "0.75 eV": 164, "1 eV": 93, "1.25 eV": 55, "1.5 eV": 35, "2 eV": 14, "3 eV": 4.5, "5 eV": 0.94}, "plasmonic_quality_−ε1/ε2_at_633_nm": 3.1, "colour_CIELAB": {"L*": 97, "a*": 0, "b*": 0, "C*": 0}, "sunlight_absorbed_by_an_opaque_piece_percent": 8, "daylight_through_a_10_nm_film_percent": 11, "width_of_hyperbolic_range_eV": 0.0, "absorption_of_a_small_sphere_in_water_um2_per_um3": {"400 to 700 nm": 2.6, "700 to 1350 nm": 0.67}, "mean_interband_ε2_from_800_to_2500_nm": 107}, "structure": {"cell": {"a": 5.667, "c": 30.828}, "sites": [["In", "6c", 0, 0, 0.1653], ["In", "6c", 0, 0, 0.3431], ["In", "6c", 0, 0, 0.4501], ["Ga", "3a", 0, 0, 0], ["Ga", "18h", 0.1661, 0.8339, 0.7438]], "relaxed_in": "r²SCAN", "starting_structure": "a calculated one from the Alexandria database"}, "ground_state": {"method": "r²SCAN", "program": "dft", "energy_above_hull_meV_per_atom": 96, "magnetic_order": "none"}, "notes_on_the_results": {"notes": ["The free electrons' plasma energy is 8.59 eV (8.9 across c and 8.0 along c). The plasmon is given for light polarised across c, where the crystal conducts best. With the transitions between bands, the lowest plasmon lies at 12.16 eV, where that polarisation's ε₁ rises through zero and ε₂, with the free electrons' part, is 0.05.", "For light polarised across c, the ε₂ of the transitions between bands is already over 1 at 0.3 eV, the lowest energy that is looked at, so no onset is given. But it falls under 1 higher up. Counting only energies below 5 eV, it stays there longest from 4.78 eV, and that stretch lasts up to 20 eV, as far as is looked. A clear window, in which it stays under 1 just above the plasmon, is looked for only where the plasmon lies under 5 eV.", "At 633 nm, depending on the polarisation, it reflects 93% across c and 89% along c, a contrast of 3 points by the unrounded values.", "The absorption of a small sphere of it in water has no strong, clear peak between 0.5 and 5 eV, but rises to 38 μm² per μm³ by 5 eV. The sphere's plasmon needs ε₁ near −3.5 and a small ε₂."]}, "run_times": {"this_property": ["r²SCAN single point with independent-particle optics (13 atoms, 256 k-points, 170 bands, k·p interpolation between the k-points): 2.7 min on 4 vCPUs (AMD EPYC)."]}}